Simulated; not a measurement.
{"step": "Ir(hfac)(CO)2* + O* → Ir(hfac)(CO)* + CO2*", "abbreviations": {"hfac": "hexafluoroacetylacetonate, C5HO2F6"}, "face": "Ir(111)", "about": "Part of a network of reactions for the thermal atomic layer deposition of Ir on itself. The slab was cut from the crystal at rev-vdW-DF2's lattice (a = 3.859 Å), and is 11.1 Å thick, with its lowest 67% of atoms held. In rev-vdW-DF2's tests of this slab with Cl, CO and an adatom, a finer k-mesh than the energies' moved an energy of adsorption by up to 0.02 eV (1.0%), a wider cell (where the site was the same) by 0.05 eV (2.3%), and more held layers by 0.06 eV (2.9%), where the percentages are of those energies' mean size.", "method": "Plane-wave PAW DFT in our DFT code. rev-vdW-DF2 made the structures and vibrations, from starts that learned potentials proposed, and r²SCAN+rVV10, optB88-vdW and RPBE are single points on those structures. optB88-vdW is close kin to rev-vdW-DF2, so their agreement shows little, and RPBE has no dispersion, so it binds large fragments too weakly. A star marks what is adsorbed. Each fragment is alone in its cell on a clean face, where a film that grows is crowded and rough. Energies are electronic, with no zero-point energy unless they say so. The slab is Ir150, with its lowest 100 atoms held, in a cell of 1.61 nm² by 30 Å, with a dipole correction. Its k-mesh is 2×2 shifted for structures and 3×3 shifted for energies, which are extrapolated from a Gaussian smearing of 0.2 eV. Each energy had a search for lower electronic states. rev-vdW-DF2's also tested for a magnet, and the other methods have spin only where it found one. Wavenumbers are with the slab held still, so by the reduced mass the stretch of a bond to one of its atoms is too low, by up to about half where that atom is much the lighter. Reactants and products are each at their lowest found, and apart, from runs that aren't among those timed here. For a metal complex that any cycle doses, a whole silane, H2, O2, O3 and N2O, that is only among the forms in which it lands from the gas. Atoms count as bonded within 1.22 times the sum of their covalent radii plus 0.1 Å, and hollows of different stacking aren't told apart.", "search": "The learned potential PET-MAD began 18 scans and 40 guesses with the bonds half made, and refined the lowest. Another learned potential climbed from 32 copies of the lowest tops. DFT tried 3 of the lowest paths, and a lower one may exist. Moves between sites and conformers are taken to be faster than the step. One calculator jumped between all these structures, which is the likely cause of any warning on its trajectory's energy.", "known_errors": ["Against 15 barriers of small molecules on Ru, Rh, Ir and NiAl, derived from measurements (three are those of functionals that match molecular beams, one of them RPBE), the mean absolute error was 0.41 eV (46% of the mean size) in rev-vdW-DF2, 0.50 (55%) in r²SCAN+rVV10, 0.35 (39%) in optB88-vdW and 0.16 (18%) in RPBE. On average rev-vdW-DF2 put the 7 from the gas 0.56 eV (77%) too low, the 5 splittings on the surface 0.29 eV (31%) too low and the 3 recombinations 0.28 eV (22%) too high. In rev-vdW-DF2, 29 differences between them of over 0.2 eV (0.87 on average) were 58% off, and 86% had the right sign. So rev-vdW-DF2 missed our pass mark (0.2 eV and 25%, with differences under 50% off and 85% right in sign). RPBE met it. Trends between faces are barely tested. No measured case had a halogen, a precursor or a large ligand, or was on Mo or a silicide.", "In all 26 whole reactions that were checked against tabulated enthalpies (of metal halides, carbonyls and RuO₄), all four methods put the way from the gaseous precursor to the film too far uphill, by a mean 1.6 to 1.9 eV a molecule (47% to 57% of the mean size). Their spread doesn't show this error, and how it's shared among the steps is unknown.", "A random 162 steps were searched again on PET-MAD alone, about three times as hard and from another seed. In rev-vdW-DF2 its top was over 0.1 eV lower (about 14% of a typical barrier) in 24, and that much higher in 11. Only 10 of the lower ones were converged saddles that lead to the products, and those were at most 0.5 eV lower.", "As a test of the program alone, VASP made r²SCAN+rVV10 single points on the same structures for 1099 steps of smaller fragments without spin. Its barriers differed from our DFT code's by a mean 0.004 eV (0.6% of their mean size), and by at most 0.03."], "outcome": "The top is a saddle that was converged on DFT's forces, with a negative curvature along its mode. DFT relaxations from its two sides gave the structures before and after it. Those could stop at 0.05 eV/Å, so either may be a shelf and no true minimum.", "top_above_the_reactants_eV": {"r²SCAN+rVV10": 1.59, "optB88-vdW": 1.52, "RPBE": 1.55}, "reaction_energy_eV": {"rev-vdW-DF2": 0.63, "r²SCAN+rVV10": 0.77, "optB88-vdW": 0.55, "RPBE": -0.03, "range": "0.80 eV, 162% of their mean size (0.22 eV without RPBE)", "signs": "too near zero to tell"}, "rates": {"about": "By transition-state theory, at kT/h over the highest in free energy of the top and the two sides, with no tunnelling, diffusion or count of equivalent paths. Where two fragments meet, a constant is per site, and is to be multiplied by both coverages. The adsorbate's atoms vibrate harmonically on a rigid slab, with imaginary modes and those under 50 cm⁻¹ raised to that, which understates the entropy of what is loosely bound.", "°C": [200, 300, 400], "forward": {"rev-vdW-DF2_zero_point_change_to_the_top_eV": 0.0, "rev-vdW-DF2_prefactor_over_the_top_at_300_°C_per_s": "8.1e+12", "log10_rate_constant_per_s": {"rev-vdW-DF2": [-3.4, -0.6, 1.5], "r²SCAN+rVV10": [-4.1, -1.1, 1.0], "optB88-vdW": [-3.3, -0.4, 1.6], "RPBE": [-3.6, -0.7, 1.3], "range": [0.8, 0.7, 0.6], "range_without_RPBE": [0.8, 0.7, 0.6]}}, "backward": {"rev-vdW-DF2_zero_point_change_to_the_top_eV": -0.05, "rev-vdW-DF2_prefactor_over_the_top_at_300_°C_per_s": "1.1e+10", "log10_rate_constant_per_s": {"rev-vdW-DF2": [1.0, 2.6, 3.7], "r²SCAN+rVV10": [1.8, 3.3, 4.3], "optB88-vdW": [0.3, 2.0, 3.2], "RPBE": [-6.2, -3.3, -1.4], "range": [8.0, 6.6, 5.7], "range_without_RPBE": [1.5, 1.3, 1.1]}}}, "in_rev-vdW-DF2": {"apart": {"Ir(hfac)(CO)2*": "Ir to 3 Ir; C to 1 Ir (×4)", "O*": "O to 3 Ir", "Ir(hfac)(CO)*": "Ir to 3 Ir; O to 1 Ir; C to 1 Ir (×2)", "CO2*": "no bond to the slab"}, "along_the_path": {"before": {"eV_against_the_top_on_the_structures_mesh": -1.25, "parting_Ir1–C2_Å": 2.15, "forming_C2–O20_Å": 3.53, "bonded": "Ir to 2 Ir; C to 1 Ir (×3); O to 1 Ir; O to 3 Ir"}, "top": {"eV_against_the_top_on_the_structures_mesh": 0.0, "parting_Ir1–C2_Å": 2.42, "forming_C2–O20_Å": 1.79, "bonded": "Ir to 2 Ir; C to 1 Ir (×3); O to 1 Ir; O to 2 Ir"}, "after": {"eV_against_the_top_on_the_structures_mesh": -0.68, "parting_Ir1–C2_Å": 2.87, "forming_C2–O20_Å": 1.31, "bonded": "Ir to 3 Ir; C to 1 Ir (×3); O to 1 Ir (×2)"}}, "at_the_top": {"bonds_to_the_slab_Å": {"Ir1–Ir(s)": [2.59, 2.81], "C2–Ir(s)": [1.99], "O6–Ir(s)": [2.07], "C7–Ir(s)": [2.18], "C8–Ir(s)": [2.21], "O20–Ir(s)": [2.07, 2.12]}, "own_bonds_Å": {"Ir1–C2": 2.42, "C2–O3": 1.18, "Ir1–C4": 1.83, "C4–O5": 1.15, "Ir1–O6": 2.15, "O6–C7": 1.44, "C7–C8": 1.51, "C8–C10": 1.44, "Ir1–O11": 2.04, "C10–O11": 1.26, "C10–C12": 1.55, "C12–F13": 1.35, "C12–F14": 1.35, "C12–F15": 1.34, "C7–C16": 1.54, "C16–F17": 1.36, "C16–F18": 1.35, "C16–F19": 1.35}, "bader_charge_e": -1.16, "bader_charges_e": {"Ir1": 0.74, "C2": 1.01, "O3": -1.09, "C4": 1.01, "O5": -1.07, "O6": -0.96, "C7": 0.39, "C8": -0.09, "C10": 0.81, "O11": -1.03, "C12": 1.79, "F13": -0.64, "F14": -0.61, "F15": -0.62, "C16": 1.75, "F17": -0.61, "F18": -0.63, "F19": -0.64, "O20": -0.74}, "work_function_eV": {"clean": 5.75, "with_it": 5.92}, "d_band_centre_of_the_bonded_atoms_when_clean_eV": -2.13, "largest_move_of_a_slab_atom_Å": 0.24, "wavenumbers_cm-1": "367i 32 46 50 56 63 65 76 87 90 111 129 141 145 158 168 187 207 243 265 272 279 318 339 371 408 425 440 447 474 495 499 505 518 529 556 572 584 597 632 673 696 742 768 852 886 984 1019 1060 1096 1106 1118 1131 1177 1208 1368 1485 1789 2021 2983", "structure_Å": "Ir1 0.00 0.00 2.35; C2 2.15 1.07 2.07; O3 2.80 0.97 3.05; C4 -0.31 1.71 2.94; O5 -0.62 2.70 3.44; O6 0.23 -2.11 2.00; C7 -0.78 -3.13 2.07; C8 -2.17 -2.55 2.18; H9 -2.92 -3.34 2.33; C10 -2.45 -1.43 3.04; O11 -1.67 -0.51 3.41; C12 -3.84 -1.31 3.71; F13 -4.73 -2.18 3.20; F14 -3.71 -1.58 5.03; F15 -4.33 -0.07 3.58; C16 -0.41 -4.03 3.25; F17 -0.43 -3.31 4.41; F18 -1.29 -5.05 3.39; F19 0.83 -4.56 3.13; O20 1.83 2.79 1.65; Ir(s) -0.99 0.54 0.02; Ir(s) 1.78 0.44 0.23; Ir(s) 0.46 -1.89 -0.04; Ir(s) -0.91 -4.17 0.16; Ir(s) -2.40 -1.85 0.10; Ir(s) 0.45 2.93 0.06; Ir(s) 3.15 2.94 0.06"}}, "notes": ["Whatever has over nine atoms other than H is in a wider cell than the rest. Each energy is taken against its own cell's clean slab."], "run_times": ["a search for a fragment's poses with the learned potential PET-MAD (169 atoms): 2,943 s on 16 vCPUs (AMD EPYC).", "a search for a step's saddles with the learned potential PET-MAD (170 atoms): 3,546 s on 16 vCPUs (Intel Xeon).", "rev-vdW-DF2 search for a saddle and its ends in our DFT code, with the learned potential PET-MAD choosing the steps, 2 runs (170 atoms): 2,384 to 3,200 s each on 16 vCPUs (AMD EPYC, Intel Xeon).", "rev-vdW-DF2 relaxation of a slab in our DFT code (150 atoms): 177 s on 16 vCPUs (AMD EPYC).", "a run of our DFT code that needed more memory, 2 runs (150 to 170 atoms): 260 to 280 s each on 16 vCPUs (AMD EPYC).", "rev-vdW-DF2 single point on a slab in our DFT code, with a search for lower electronic states, 2 runs (150 to 170 atoms): 954 to 962 s each on 32 vCPUs (AMD EPYC).", "r²SCAN+rVV10 single point on a slab in our DFT code, with a search for lower electronic states, 2 runs (150 to 170 atoms): 475 to 1,012 s each on 16 vCPUs (AMD EPYC).", "optB88-vdW single point on a slab in our DFT code, with a search for lower electronic states, 2 runs (150 to 170 atoms): 189 to 519 s each on 16 vCPUs (AMD EPYC, Intel Xeon).", "RPBE single point on a slab in our DFT code, with a search for lower electronic states, 2 runs (150 to 170 atoms): 123 to 256 s each on 16 vCPUs (AMD EPYC).", "rev-vdW-DF2 single point on a slab in our DFT code, with a search for lower electronic states (150 atoms): 111 s on 16 vCPUs (AMD EPYC).", "searches for saddles and their ends with a learned potential, and not DFT (170 atoms): 27 s on one shared H100.", "rev-vdW-DF2 force constants of an adsorbate by finite differences in our DFT code, 4 runs (170 atoms): 1,930 to 6,088 s each on 16 vCPUs (AMD EPYC, Intel Xeon)."]}